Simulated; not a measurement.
{"formula": "Bi2WO4(TeO3)2", "space_group": "C2/c", "property": "point defect", "of": {"defect": "Sn on Bi's site"}, "method": {"name": "HSE06 supercell at one k-point, with the atoms held where r²SCAN+rVV10 left them after a search in PBEsol, and corrected for its size", "program": "VASP 6.6.1, with our DFT code for the band gap and the permittivities, and pydefect 0.10.1 for the correction"}, "notes": ["Charges from +1 to −1 were calculated, in a supercell of 90 atoms whose images lie 10.4 Å apart. There, at one mean-value k-point, away from Γ, VASP relaxed nine defect structures with PBEsol, and then, with r²SCAN+rVV10, the best at each charge that the defect held. A relaxation stops, often at its first step in the second functional, once it is predicted to gain under 4 meV more in the first or 8 meV in the second, and that gain is counted. One that runs out of steps may have up to 50 meV left. The size correction (after Kumagai and Oba) uses a static permittivity of 17 to 32 by axis.", "Only the nearest neighbours are listed, so longer bonds may be left out.", "In such a compound of Bi and W, HSE06's gap may be too wide as well as too narrow, and the levels' depths err with it.", "The remaining notes are on the crystal's structure and ground state.", "Without spin–orbit coupling, a wide gap in r²SCAN+rVV10 of an oxide of Bi is typically within about 10% of the measured edge of absorption.", "With spin–orbit coupling a gap in r²SCAN+rVV10 is usually too narrow, so it needn't be nearer the real one than the gap without."], "caution": "The crystal's structure or ground state is in some doubt; see the notes after the results.", "structure": {"cell": {"a": 12.478, "b": 5.584, "c": 12.224, "beta": 91.19}, "sites": [["Bi", "8f", 0.0921, 0.2443, 0.0463], ["W", "4e", 0, 0.8142, 0.25], ["Te", "8f", 0.1928, 0.2682, 0.3581], ["O", "8f", 0.0021, 0.0961, 0.8998], ["O", "8f", 0.0761, 0.3942, 0.4383], ["O", "8f", 0.1101, 0.3849, 0.7409], ["O", "8f", 0.1156, 0.1096, 0.2453], ["O", "8f", 0.2186, -0.0024, 0.4499]], "relaxed_in": "r²SCAN+rVV10", "starting_structure": "a calculated one from the Materials Project"}, "values": {"host_band_gap_eV": 3.9, "stable_charges": [1, -1], "transition_levels": [{"charges": "+1/-1", "above_valence_band_eV": 2.05, "below_conduction_band_eV": 1.86}]}, "ground_state": {"method": "r²SCAN+rVV10", "program": "our DFT code", "energy_above_hull_meV_per_atom": 0, "magnetic_order": "none"}, "notes_on_the_results": {"notes": ["VASP then ran HSE06 on three of the defect's structures and on the perfect cell, with the atoms held. Those are the states that were stable in r²SCAN or might become so, and the hybrid hasn't tested any other charge. The valence-band top is the perfect cell's highest level, moved by r²SCAN's step from its k-point to the true top, and the gap of 3.9 eV is HSE06's by our DFT code. These values leave out spin–orbit coupling, which narrows the ground state's gap by 0.27 eV.", "As the Fermi level rises through the gap, the defect's charge goes from +1 to −1. (+1/−1) lies 2.05 eV above the valence-band top and 1.86 eV below the conduction-band bottom. It takes more than one electron at once (negative U), and there the charge 0 lies 0.12 eV higher.", "Counting from the valence-band top, the study from r²SCAN+rVV10's energies, in the same gap, has (+1/−1) at 2.06 eV.", "At a charge of −1, it has 6 O at 2.24 to 2.66 Å, where Bi had 6 O at 2.25 to 2.56 Å. At a charge of +1, it has 6 O at 2.07 to 2.26 Å, where Bi had 6 O at 2.25 to 2.56 Å, and lies 0.3 Å off the site.", "The remaining notes are on the crystal's structure and ground state.", "The ground state's band edges weren't searched for again with spin–orbit coupling, so its gap with that may be too wide."], "on_the_method": {"known_error": "Twenty donors' levels were 0.13 eV from measured ones on average, but the eight deeper than 0.1 eV were 0.3 off and the worst 1.2."}}, "run_times": {"this_property": ["Our DFT code, r²SCAN single point (30 atoms, 24 k-points): 17 s on 4 vCPUs (AMD EPYC).", "Our DFT code, r²SCAN single point (30 atoms, 108 k-points): 17 s on 16 vCPUs (AMD EPYC).", "Our DFT code, r²SCAN single point with band energies, 2 runs (30 atoms, 24 k-points): 10 s (bands at 44 k-points) and 10 s (bands at 12 k-points) on 16 vCPUs (AMD EPYC).", "Our DFT code, HSE06 single point with band energies (30 atoms, 24 k-points, bands at 1 k-point): 2.9 min on 16 vCPUs (AMD EPYC).", "Our DFT code, r²SCAN single point with band energies (30 atoms, 60 k-points, bands at 4 k-points): 19 s on 16 vCPUs (Intel Xeon).", "Our DFT code, r²SCAN DFPT Γ-point phonons, permittivity and Born charges with their ground state (30 atoms, 24 k-points, further k-points of its own for the field's response): 1.8 min on 16 vCPUs (Intel Xeon).", "pydefect, finite-size charge corrections, 10 runs: 2 to 4 s each on 4 vCPUs, summing to 24 s.", "Its runs, timed or not, include those on the perfect crystal, and the semilocal search for the defect's structures."]}}